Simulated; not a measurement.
{"formula": "RbEuPSe4", "space_group": "P2_1/m", "property": "refractive index and optical absorption", "method": {"name": "r²SCAN+rVV10 by independent particles, moved to HSE06's gap, without excitons, local fields, phonons or spin–orbit coupling", "program": "dft", "known_error": "We have no test on magnets, and in our tests on 54 other crystals with direct gaps over 1.2 eV, it missed the refractive index measured below the gap by 3% on average."}, "notes": ["The onsets share the error of HSE06's gap. In our tests on three rock-salt chalcogenides of divalent europium, HSE06's gap was 1 to 1.5 eV narrower than the measured one, and we have no test on its other compounds.", "The remaining notes are on the crystal's structure and ground state.", "r²SCAN can make the volume of a compound of divalent Eu 5% too small.", "r²SCAN puts europium's filled 4f states too high, so the real gap may be much wider than r²SCAN's.", "r²SCAN+rVV10 can choose the wrong magnetic order, or give one to a crystal that really has none."], "caution": "The crystal's structure or ground state is in some doubt; see the notes after the results.", "values": {"refractive_index_at_long_wavelengths": 2.35, "electronic_permittivity": 5.52, "refractive_index_at_589_nm": 2.14, "refractive_index_at_589_nm_by_polarisation": {"at 10° from b": 2.09, "at 10° from c": 2.13, "nearly perpendicular to the bc plane": 2.28}, "birefringence_at_long_wavelengths": 0.21, "birefringence_at_589_nm": 0.189, "abbe_number": null, "onset_of_direct_absorption_at_1_per_μm_eV": 1.62, "onset_above_band_gap_eV": 0.07, "onset_of_direct_absorption_at_10_per_μm_eV": 1.71, "direct_absorption_at_589_nm_per_μm": 15, "efficiency_of_an_ideal_solar_cell_0.5_μm_thick_by_direct_absorption_percent": 26.5}, "structure": {"cell": {"a": 6.745, "b": 6.962, "c": 9.283, "beta": 108.65}, "sites": [["Rb", "2e", 0.2212, 0.25, 0.4283], ["Eu", "2e", 0.273, 0.25, 0.9544], ["P", "2e", 0.6956, 0.25, 0.8091], ["Se", "2e", 0.8779, 0.25, 0.0544], ["Se", "2e", 0.8957, 0.25, 0.6628], ["Se", "4f", 0.4867, 0.5038, 0.7657]], "relaxed_in": "r²SCAN+rVV10", "starting_structure": "a calculated one, made by putting other elements into a structure from the Materials Project or the Crystallography Open Database and relaxing it with the learned potential PET-OMat"}, "ground_state": {"method": "r²SCAN+rVV10", "program": "dft", "energy_above_hull_meV_per_atom": 4, "magnetic_order": "antiferromagnetic", "kind_of_order_is_decided_in_this_method": false}, "notes_on_the_results": {"notes": ["Every transition is moved up by 1.42 eV, which makes the least direct gap 1.57 eV, as in HSE06. The band gap in HSE06 is 1.55 eV, and without phonons nothing is absorbed between the two.", "The transition across r²SCAN+rVV10's least direct gap is forbidden or nearly so: its Kane energy 2|p|²/m is under 0.01 eV. No transition at that point up to 3.0 eV higher has a mean Kane energy of 1 eV.", "The polarisations' onsets lie close together: their spread, from where one reaches 1 per μm to where all do, is 0.05 eV.", "Up to 9 eV, the mean ε₂, smoothed by 0.1 eV, has peaks of 3.6 at 1.9 eV, 0.90 at 3.2 eV, 5.6 at 5.9 eV and 8.2 at 8.4 eV.", "Light of 589 nm lies above the direct gap, so the index there is the real part of a complex one, which we haven't tested and which can change fast with the wavelength. The mean index doesn't rise from 656 nm to 486, where it is 2.53 and 2.02, so it has no Abbe number.", "Sunlight (AM1.5G) offers 27.3 mA/cm² above the band gap of 1.55 eV, of which a film 500 nm thick on a mirror, with no reflection at its front, absorbs 23.1. With only the radiative loss of a perfect absorber with that gap, a film's efficiency would be 26.5%. That is as uncertain as the absorption near the edge.", "The shift exceeds the gap that it corrects, so the strength of the absorption near the edge is uncertain. Where that absorption is strong, the index is uncertain too, even at long wavelengths. In a magnet one shift for all transitions is crude, and those within an ion's own shell, which colour many such crystals, are missing. Local fields, which are strong in a molecule or a molecular ion, would lower the index most along its bonds, and can halve the birefringence. r²SCAN+rVV10 misplaces the f levels of Eu, so the transitions from or to them are unreliable.", "The remaining notes are on the crystal's structure and ground state.", "The magnetic order is undecided, since the lowest states are too close to rank with confidence."]}, "run_times": {"this_property": ["HSE06 single point with band energies (28 atoms, 12 k-points, bands at 6 k-points, spin-polarised): 88 s on 32 vCPUs (Intel Xeon).", "r²SCAN+rVV10 single point with independent-particle optics (28 atoms, 120 k-points, 383 bands, k·p interpolation between the k-points, spin-polarised): 26 min on 16 vCPUs (Intel Xeon).", "r²SCAN+rVV10 single point with independent-particle optics (28 atoms, 120 k-points, 1 k-point for the optics, 84 empty bands, spin-polarised): 5.1 min on 16 vCPUs (Intel Xeon).", "Together these used 9.1 vCPU-hours."]}}